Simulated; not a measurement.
{"formula": "La8Ge5Se", "space_group": "I-4", "property": "electric field gradients and quadrupole couplings", "method": {"name": "r²SCAN", "program": "dft", "known_error": "In our tests on 74 crystals, none a known magnet or with a U, 83 quadrupole couplings lay typically 10% from the measured ones, but small ones can be far off, and in four salts with nearly degenerate d orbitals Fe's Mössbauer splittings were mostly 1.6 to 3 times too large."}, "notes": ["The gradients are for atoms at rest. Vzz is the tensor's principal value of largest size. A coupling is the size of eQVzz/h, for the isotope's tabulated quadrupole moment Q (Stone, IAEA, INDC(NDS)-0833, 2021). A site's number counts its element's sites in the structure's order.", "The gradients are those of the magnetic state, whose order, uneven filling of the orbitals or slight distortion can give a site a gradient or an asymmetry that the structure's symmetry forbids. Where it makes a site's atoms differ, the largest is given. An NQR line leaves out the hyperfine field of that order, which would split it."], "caution": "Some of these results are doubtful; see the notes after them.", "structure": {"cell": {"a": 9.348, "c": 9.355}, "sites": [["La", "8g", 0.067, 0.3144, 0.9378], ["La", "8g", 0.0703, 0.181, 0.3089], ["Ge", "2a", 0, 0, 0], ["Ge", "8g", 0.1263, 0.248, 0.6244], ["Se", "2c", 0, 0.5, 0.25]], "relaxed_in": "r²SCAN", "starting_structure": "a calculated one from the Alexandria database"}, "values": {"sites": {"La1": {"Vzz_1e21_V_per_m2": 7.06, "asymmetry": 0.79, "Vzz_axis": "at 22° to its shortest bond (to Ge)", "isotope": "139La", "quadrupole_coupling_size_MHz": 35.2, "highest_NQR_line_MHz": 7.03}, "La2": {"Vzz_1e21_V_per_m2": -7.82, "asymmetry": 0.47, "Vzz_axis": "at 45° to its shortest bond (to Ge)", "isotope": "139La", "quadrupole_coupling_size_MHz": 38.9, "highest_NQR_line_MHz": 8.15}, "Ge1": {"Vzz_1e21_V_per_m2": 5.04, "asymmetry": 0.0, "isotope": "73Ge", "quadrupole_coupling_size_MHz": 23.9, "highest_NQR_line_MHz": 3.98}, "Ge2": {"Vzz_1e21_V_per_m2": 3.61, "asymmetry": 0.42, "isotope": "73Ge", "quadrupole_coupling_size_MHz": 17.1, "highest_NQR_line_MHz": 2.81}, "Se": {"Vzz_1e21_V_per_m2": 5.23, "asymmetry": 0.0}}}, "ground_state": {"method": "r²SCAN", "program": "dft", "energy_above_hull_meV_per_atom": 27, "magnetic_order": "ferromagnetic", "kind_of_order_is_decided_in_this_method": false}, "notes_on_the_results": {"notes": ["At Ge1, Ge2 and Se, a coarser mesh of k-points may change the gradient by up to a quarter, or by 0.04 × 10²¹ V/m² where it is small.", "The remaining notes are on the crystal's structure and ground state.", "The magnetic order is undecided, since the lowest states are too close to rank with confidence. DFT often gives a metal weak moments that the real one lacks, so this one's may not be real."]}, "run_times": {"this_property": ["r²SCAN single point with electric field gradients, 2 runs (14 atoms, spin-polarised): 66 s (6×6×6 k-mesh) and 2.3 min (500 k-points) on 16 vCPUs (AMD EPYC)."]}}